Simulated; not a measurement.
{"formula": "ZrNiRh2", "space_group": "P4/mmm", "property": "relaxed structure and formation energy", "method": {"name": "r²SCAN", "program": "dft", "known_error": "On magnetic metals in our tests, it missed measured formation enthalpies by 0.08 eV per atom and volumes by 2% on average. Its competing phases and elements may have used any of our builds. Put on one zero, their energies agreed within 0.13 meV per atom in nine of ten, but about one magnetic run in fifty ended in another state."}, "notes": ["A learned potential took the relaxation's first steps, and DFT finished it. No distortion of lower symmetry was looked for, except any that an order of spins or orbitals brings, so the crystal may be unstable against one.", "The hull is built from a list of measured and predicted phases of these elements, in the same method. Most of those were relaxed by a learned potential and then loosely by DFT, which in a few left the potential's cell as it was.", "In our tests the cohesive energies of 22 transition metals missed by 0.4 eV per atom on average, and a compound carries its elements' errors in proportion.", "The states at the Fermi level are averaged over about 0.1 eV.", "The formation energy is relative to ω-Zr (lower in r²SCAN than its usual form), ferromagnetic fcc Ni and fcc Rh.", "r²SCAN can give a metal moments that are too large, or that the real one lacks, and can choose the wrong order."], "values": {"formation_energy_eV_per_atom": -0.646, "energy_above_hull_meV_per_atom": 0, "cohesive_energy_eV_per_atom": 5.95, "band_gap_eV": 0.0, "states_at_fermi_level_per_eV_per_atom": 0.69, "unenhanced_sommerfeld_coefficient_mJ_per_K2_per_mol_of_atoms": 1.63, "density_g_per_cm3": 10.17, "volume_Å3_per_atom": 14.53, "magnetic_order": "ferromagnetic", "kind_of_order_is_decided_in_this_method": true, "net_moment_μB_per_formula_unit": 1.0, "dimensions_of_bonding": 3, "is_polar": false, "nearest_neighbours_Å": {"Ni–Rh": 2.72, "Zr–Rh": 2.72}, "neighbours": {"Zr": "8 Rh at 2.72 Å and 4 Ni at 2.78 Å [cuboctahedron]", "Ni": "8 Rh at 2.72 Å and 4 Zr at 2.78 Å [cuboctahedron]", "Rh": "4 Zr at 2.72 Å, 4 Ni at 2.72 Å and 4 Rh at 2.78 Å [cuboctahedron]"}, "shortest_distances_of_other_pairs_Å": {"Zr–Zr": 3.76, "Ni–Ni": 3.76}, "lowest_mixture_of_other_formulas": [{"formula": "ZrRh3", "space_group": "Pm-3m", "share_of_atoms": 0.5, "formation_energy_eV_per_atom": -0.74, "structure_is_from": "the Materials Project"}, {"formula": "ZrNi2Rh", "space_group": "P4/mmm", "share_of_atoms": 0.5, "formation_energy_eV_per_atom": -0.551, "structure_is_from": "Alexandria"}], "energy_above_that_mixture_meV_per_atom": -1}, "structure": {"cell": {"a": 3.93, "c": 3.761}, "sites": [["Zr", "1a", 0, 0, 0], ["Ni", "1c", 0.5, 0.5, 0], ["Rh", "2e", 0, 0.5, 0.5]], "relaxed_in": "r²SCAN", "before_relaxation": {"source": "a calculated one from the Alexandria database", "space_group": "P4/mmm", "cell": {"a": 3.95, "c": 3.833}, "sites": [["Zr", "1a", 0, 0, 0], ["Ni", "1c", 0.5, 0.5, 0], ["Rh", "2e", 0, 0.5, 0.5]]}}, "notes_on_the_results": {"notes": ["Learned potentials relaxed some other structures of this formula and put them higher, and DFT didn't calculate them. The nearest is in space group Fm-3m, and is estimated to lie about 165 meV per atom higher.", "The relaxed crystal is itself among the listed phases, one built by analogy with a form of ZrRh₂Cu."]}, "run_times": {"relaxation_and_ground_state": ["The learned potential PET-OMat, first guess at the structure, which DFT may not use (4 atoms): 11 s on 4 vCPUs (AMD EPYC).", "r²SCAN single point, 10 runs: from 5 s (4 atoms, 150 k-points, spin-polarised) to 17 s (8 atoms, 294 k-points, spin-polarised, light settings) on 4 vCPUs (AMD EPYC), summing to 87 s.", "r²SCAN single point (8 atoms, 1,728 k-points, spin-polarised): 20 s on 16 vCPUs (AMD EPYC).", "r²SCAN relaxation (4 atoms, 640 k-points, spin-polarised, 5 steps): 14 s on 4 vCPUs (AMD EPYC).", "r²SCAN relaxation, 2 runs (spin-polarised, 5 steps): 19 s (4 atoms, 3,456 k-points) and 30 s (8 atoms, 1,728 k-points) on 16 vCPUs (AMD EPYC).", "r²SCAN single point, 4 runs (8 atoms, spin-polarised, light settings): from 60 s (300 k-points) to 84 s (320 k-points) on 4 vCPUs (AMD EPYC), summing to 4.7 min.", "r²SCAN single point (8 atoms, 384 k-points, spin-polarised, light settings): 46 s on 16 vCPUs (AMD EPYC).", "r²SCAN single point with band energies (4 atoms, 3,456 k-points, bands at 333 k-points, spin-polarised): 11 s on 16 vCPUs (AMD EPYC).", "Together these used 60 vCPU-minutes."]}}